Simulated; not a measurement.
{"series": "Crystals in Pm-3m with 1 Cd and 1 X in the primitive cell: Hall coefficients", "what_changes": "the element X, and at times its site or the structure's type", "about": "These values are gathered from the members' own records, and the series may have further members that aren't given here. A pair of members is compared in the methods that have both. The methods disagree on it if two put it in opposite orders, each by more than any stated margin, and it's otherwise too close to tell if one is within that margin. Signs are counted likewise. A percentage is null where the mean size is within the margin. Agreement between methods doesn't show that they're right.", "quantities": [{"quantity": "the mean weak-field Hall coefficient at 295 K, for equal mean free paths, in 1e-10 m³/C", "methods_and_checks": ["Plane-wave PAW DFT, on perfect crystals at zero pressure, some of which may really be disordered, or stable only at another pressure or temperature. The main method is r²SCAN. Every method takes the main one's 0 K lattice. The transport is semiclassical, and the scattering isn't calculated: all states are assumed to have equal paths. The mean is a third of the Hall tensor's trace, and is negative for electrons. Our Hall coefficients missed their lab check, which was fixed beforehand for equal paths. In 15 nonmagnetic compounds at room temperature, two of them silicides and none an aluminide, the main method's differed from the measured ones by a median 59%, with one sign wrong, and 5 of 14 elements' signs were wrong too. For equal times the compounds' differed by 57%, with no sign wrong. With the phonons' own scattering they differed by 39%, with no sign wrong, in the 14 that gave a value. Most of the measurements are of films or were read off figures, and three doubtful ones were left out. Other studies of three of our worst misses, which we looked for only afterwards, differ from those used by up to tenfold and lie nearer to ours, so these figures may overstate our errors up to twofold."], "members": [{"member": "CaCd (Pm-3m)", "note": "In r²SCAN its bands' parts of the mean Hall coefficient for equal paths nearly cancel, so unequal scattering could change even its sign.", "r²SCAN": 0.47, "PBEsol": 0.557, "LAK": 0.422, "HSE06": 0.383, "r²SCAN with spin–orbit coupling": 0.441}, {"member": "ScCd (Pm-3m)", "r²SCAN": 1.4, "PBEsol": 1.36, "LAK": 1.45, "HSE06": 1.46, "r²SCAN with spin–orbit coupling": 1.35}, {"member": "SrCd (Pm-3m)", "note": "In r²SCAN its bands' parts of the mean Hall coefficient for equal paths nearly cancel, so unequal scattering could change even its sign.", "r²SCAN": 0.73, "PBEsol": 0.744, "LAK": 0.768, "HSE06": 0.784, "r²SCAN with spin–orbit coupling": 0.656}, {"member": "YCd (Pm-3m)", "r²SCAN": 1.58, "PBEsol": 1.63, "LAK": 1.63, "HSE06": 1.62, "r²SCAN with spin–orbit coupling": 1.49}, {"member": "AgCd (Pm-3m)", "note": "Its lattice has imaginary harmonic phonons at 295 K in r²SCAN, PBEsol and RPBE, of up to 2.2i meV. Whether the real crystal keeps this structure wasn't calculated. The mean Hall coefficient's sign depends on the scattering: r²SCAN's for equal paths is the opposite of that for equal times, and so may be wrong.", "r²SCAN": 0.521, "PBEsol": 0.514, "LAK": 0.541, "HSE06": 0.558, "r²SCAN with spin–orbit coupling": 0.525}, {"member": "BaCd (Pm-3m)", "note": "In HSE06 the program warned of a possible lower state, with a gap or unpaired spins, though true metals can get that warning too. None was searched for.", "r²SCAN": 1.84, "PBEsol": 2.17, "LAK": 1.82, "HSE06": 1.97, "r²SCAN with spin–orbit coupling": 1.82}, {"member": "LuCd (Pm-3m)", "note": "The mean Hall coefficient's sign depends on the scattering: r²SCAN's for equal paths is the opposite of that for the phonons' own scattering in r²SCAN, PBEsol and RPBE, and so may be wrong.", "r²SCAN": 1.21, "PBEsol": 0.813, "LAK": 1.19, "HSE06": 1.24, "r²SCAN with spin–orbit coupling": 1.09}, {"member": "AuCd (Pm-3m)", "note": "Its lattice has imaginary harmonic phonons at 295 K in r²SCAN, PBEsol and RPBE, of up to 3.2i meV. Whether the real crystal keeps this structure wasn't calculated. The mean Hall coefficient's sign depends on the scattering: r²SCAN's for equal paths is the opposite of that for equal times, and so may be wrong.", "r²SCAN": 0.412, "PBEsol": 0.421, "LAK": 0.397, "HSE06": 0.475, "r²SCAN with spin–orbit coupling": 0.392}], "agreement": {"margin": 0.05, "all methods": {"on_each_member's_sign": {"agree": 8, "disagree": 0}, "on_each_pair's_order": {"agree": 26, "disagree": 1, "too_close_to_tell": 1}}, "PBEsol against r²SCAN": {"on_each_member's_sign": {"agree": 8, "disagree": 0}, "on_each_pair's_order": {"agree": 27, "disagree": 0, "too_close_to_tell": 1}, "mean_difference": 0.00575, "mean_absolute_difference_as_percent_of_the_mean_size": 11.4, "mean_absolute_difference_in_changes_between_members_as_percent_of_their_mean_size": 31.6}, "LAK against r²SCAN": {"on_each_member's_sign": {"agree": 8, "disagree": 0}, "on_each_pair's_order": {"agree": 27, "disagree": 0, "too_close_to_tell": 1}, "mean_difference": 0.00687, "mean_absolute_difference_as_percent_of_the_mean_size": 3.2, "mean_absolute_difference_in_changes_between_members_as_percent_of_their_mean_size": 6.7}, "HSE06 against r²SCAN": {"on_each_member's_sign": {"agree": 8, "disagree": 0}, "on_each_pair's_order": {"agree": 27, "disagree": 1}, "mean_difference": 0.0409, "mean_absolute_difference_as_percent_of_the_mean_size": 6.1, "mean_absolute_difference_in_changes_between_members_as_percent_of_their_mean_size": 9.5}, "r²SCAN with spin–orbit coupling against r²SCAN": {"on_each_member's_sign": {"agree": 8, "disagree": 0}, "on_each_pair's_order": {"agree": 27, "disagree": 0, "too_close_to_tell": 1}, "mean_difference": -0.0499, "mean_absolute_difference_as_percent_of_the_mean_size": 5.0, "mean_absolute_difference_in_changes_between_members_as_percent_of_their_mean_size": 7.5}}}, {"quantity": "the mean weak-field Hall coefficient at 295 K, for equal relaxation times, in 1e-10 m³/C", "methods_and_checks": ["Plane-wave PAW DFT, on perfect crystals at zero pressure, some of which may really be disordered, or stable only at another pressure or temperature. The main method is r²SCAN. Every method takes the main one's 0 K lattice. The transport is semiclassical, and the scattering isn't calculated: all states are assumed to have equal times. The mean is a third of the Hall tensor's trace, and is negative for electrons. Our Hall coefficients missed their lab check, which was fixed beforehand for equal paths. In 15 nonmagnetic compounds at room temperature, two of them silicides and none an aluminide, the main method's differed from the measured ones by a median 59%, with one sign wrong, and 5 of 14 elements' signs were wrong too. For equal times the compounds' differed by 57%, with no sign wrong. With the phonons' own scattering they differed by 39%, with no sign wrong, in the 14 that gave a value. Most of the measurements are of films or were read off figures, and three doubtful ones were left out. Other studies of three of our worst misses, which we looked for only afterwards, differ from those used by up to tenfold and lie nearer to ours, so these figures may overstate our errors up to twofold."], "members": [{"member": "CaCd (Pm-3m)", "note": "In r²SCAN its bands' parts of the mean Hall coefficient for equal paths nearly cancel, so unequal scattering could change even its sign.", "r²SCAN": -0.045, "PBEsol": 0.182, "LAK": -0.13, "HSE06": -0.159, "r²SCAN with spin–orbit coupling": -0.031}, {"member": "ScCd (Pm-3m)", "r²SCAN": 1.37, "PBEsol": 1.5, "LAK": 1.52, "HSE06": 1.13, "r²SCAN with spin–orbit coupling": 1.35}, {"member": "SrCd (Pm-3m)", "note": "In r²SCAN its bands' parts of the mean Hall coefficient for equal paths nearly cancel, so unequal scattering could change even its sign.", "r²SCAN": 0.409, "PBEsol": 0.875, "LAK": 0.477, "HSE06": 0.571, "r²SCAN with spin–orbit coupling": 0.346}, {"member": "YCd (Pm-3m)", "r²SCAN": 1.73, "PBEsol": 2.36, "LAK": 1.63, "HSE06": 1.22, "r²SCAN with spin–orbit coupling": 1.78}, {"member": "AgCd (Pm-3m)", "note": "Its lattice has imaginary harmonic phonons at 295 K in r²SCAN, PBEsol and RPBE, of up to 2.2i meV. Whether the real crystal keeps this structure wasn't calculated. The mean Hall coefficient's sign depends on the scattering: r²SCAN's for equal paths is the opposite of that for equal times, and so may be wrong.", "r²SCAN": -0.081, "PBEsol": -0.074, "LAK": -0.069, "HSE06": -0.045, "r²SCAN with spin–orbit coupling": -0.074}, {"member": "BaCd (Pm-3m)", "note": "In HSE06 the program warned of a possible lower state, with a gap or unpaired spins, though true metals can get that warning too. None was searched for.", "r²SCAN": -0.048, "PBEsol": 0.635, "LAK": -0.103, "HSE06": 0.372, "r²SCAN with spin–orbit coupling": -0.11}, {"member": "LuCd (Pm-3m)", "note": "The mean Hall coefficient's sign depends on the scattering: r²SCAN's for equal paths is the opposite of that for the phonons' own scattering in r²SCAN, PBEsol and RPBE, and so may be wrong.", "r²SCAN": 0.836, "PBEsol": 0.684, "LAK": 0.869, "HSE06": 0.652, "r²SCAN with spin–orbit coupling": 0.934}, {"member": "AuCd (Pm-3m)", "note": "Its lattice has imaginary harmonic phonons at 295 K in r²SCAN, PBEsol and RPBE, of up to 3.2i meV. Whether the real crystal keeps this structure wasn't calculated. The mean Hall coefficient's sign depends on the scattering: r²SCAN's for equal paths is the opposite of that for equal times, and so may be wrong.", "r²SCAN": -0.064, "PBEsol": -0.023, "LAK": -0.116, "HSE06": 0.001, "r²SCAN with spin–orbit coupling": -0.086}], "agreement": {"margin": 0.05, "all methods": {"on_each_member's_sign": {"agree": 4, "disagree": 2, "too_close_to_tell": 2}, "on_each_pair's_order": {"agree": 20, "disagree": 4, "too_close_to_tell": 4}}, "PBEsol against r²SCAN": {"on_each_member's_sign": {"agree": 5, "disagree": 0, "too_close_to_tell": 3}, "on_each_pair's_order": {"agree": 20, "disagree": 1, "too_close_to_tell": 7}, "mean_difference": 0.254, "mean_absolute_difference_as_percent_of_the_mean_size": 51.0, "mean_absolute_difference_in_changes_between_members_as_percent_of_their_mean_size": 45.0}, "LAK against r²SCAN": {"on_each_member's_sign": {"agree": 6, "disagree": 0, "too_close_to_tell": 2}, "on_each_pair's_order": {"agree": 22, "disagree": 0, "too_close_to_tell": 6}, "mean_difference": -0.00363, "mean_absolute_difference_as_percent_of_the_mean_size": 12.1, "mean_absolute_difference_in_changes_between_members_as_percent_of_their_mean_size": 12.4}, "HSE06 against r²SCAN": {"on_each_member's_sign": {"agree": 4, "disagree": 0, "too_close_to_tell": 4}, "on_each_pair's_order": {"agree": 22, "disagree": 0, "too_close_to_tell": 6}, "mean_difference": -0.0456, "mean_absolute_difference_as_percent_of_the_mean_size": 37.8, "mean_absolute_difference_in_changes_between_members_as_percent_of_their_mean_size": 41.0}, "r²SCAN with spin–orbit coupling against r²SCAN": {"on_each_member's_sign": {"agree": 6, "disagree": 0, "too_close_to_tell": 2}, "on_each_pair's_order": {"agree": 22, "disagree": 0, "too_close_to_tell": 6}, "mean_difference": 0.00025, "mean_absolute_difference_as_percent_of_the_mean_size": 7.3, "mean_absolute_difference_in_changes_between_members_as_percent_of_their_mean_size": 7.9}}}, {"quantity": "the mean weak-field Hall coefficient at 295 K, for the phonons' own scattering, in 1e-10 m³/C", "methods_and_checks": ["Plane-wave PAW DFT, on perfect crystals at zero pressure, some of which may really be disordered, or stable only at another pressure or temperature. The main method is r²SCAN. The linearised Boltzmann equation was solved at 295 K, at each functional's own 0 K lattice and without spin–orbit coupling, with harmonic phonons and their couplings from density-functional perturbation theory. It leaves out thermal expansion, anharmonicity, defects and all other scattering. The mean is a third of the Hall tensor's trace, and is negative for electrons. Our Hall coefficients missed their lab check, which was fixed beforehand for equal paths. In 15 nonmagnetic compounds at room temperature, two of them silicides and none an aluminide, the main method's differed from the measured ones by a median 59%, with one sign wrong, and 5 of 14 elements' signs were wrong too. For equal times the compounds' differed by 57%, with no sign wrong. With the phonons' own scattering they differed by 39%, with no sign wrong, in the 14 that gave a value. Most of the measurements are of films or were read off figures, and three doubtful ones were left out. Other studies of three of our worst misses, which we looked for only afterwards, differ from those used by up to tenfold and lie nearer to ours, so these figures may overstate our errors up to twofold."], "members": [{"member": "CaCd (Pm-3m)", "r²SCAN": 0.295, "PBEsol": 0.58, "RPBE": 0.288}, {"member": "ScCd (Pm-3m)", "note": "In r²SCAN, PBEsol and RPBE the program puts the Hall tensor's numerical error at over 5%.", "r²SCAN": 0.134, "PBEsol": 0.046, "RPBE": 0.063}, {"member": "SrCd (Pm-3m)", "r²SCAN": 0.696, "PBEsol": 1.14, "RPBE": 1.21}, {"member": "YCd (Pm-3m)", "r²SCAN": 0.541, "PBEsol": 1.79, "RPBE": 0.906}, {"member": "AgCd (Pm-3m)", "note": "Its lattice has imaginary harmonic phonons at 295 K in r²SCAN, PBEsol and RPBE, of up to 2.2i meV. Whether the real crystal keeps this structure wasn't calculated. There's no value in r²SCAN, PBEsol and RPBE."}, {"member": "BaCd (Pm-3m)", "note": "In HSE06 the program warned of a possible lower state, with a gap or unpaired spins, though true metals can get that warning too. None was searched for.", "r²SCAN": 0.632, "PBEsol": 1.14, "RPBE": 2.03}, {"member": "LuCd (Pm-3m)", "note": "In PBEsol the program puts the Hall tensor's numerical error at over 5%.", "r²SCAN": -0.354, "PBEsol": -0.147, "RPBE": -1.07}, {"member": "AuCd (Pm-3m)", "note": "Its lattice has imaginary harmonic phonons at 295 K in r²SCAN, PBEsol and RPBE, of up to 3.2i meV. Whether the real crystal keeps this structure wasn't calculated. There's no value in r²SCAN, PBEsol and RPBE."}], "agreement": {"margin": 0.05, "all methods": {"on_each_member's_sign": {"agree": 5, "disagree": 0, "too_close_to_tell": 1}, "on_each_pair's_order": {"agree": 12, "disagree": 3}}, "PBEsol against r²SCAN": {"on_each_member's_sign": {"agree": 5, "disagree": 0, "too_close_to_tell": 1}, "on_each_pair's_order": {"agree": 12, "disagree": 2, "too_close_to_tell": 1}, "mean_difference": 0.434, "mean_absolute_difference_as_percent_of_the_mean_size": 104.9, "mean_absolute_difference_in_changes_between_members_as_percent_of_their_mean_size": 110.8}, "RPBE against r²SCAN": {"on_each_member's_sign": {"agree": 6, "disagree": 0}, "on_each_pair's_order": {"agree": 14, "disagree": 1}, "mean_difference": 0.247, "mean_absolute_difference_as_percent_of_the_mean_size": 115.8, "mean_absolute_difference_in_changes_between_members_as_percent_of_their_mean_size": 181.6}}}, {"quantity": "the transverse magnetoresistance at 295 K, in 10 T and for a path of 10 nm, in %", "methods_and_checks": ["Plane-wave PAW DFT, on perfect crystals at zero pressure, some of which may really be disordered, or stable only at another pressure or temperature. The main method is r²SCAN. Every method takes the main one's 0 K lattice. The transport is semiclassical, and the scattering isn't calculated: all states are assumed to have equal paths. It's a mean over three axes at right angles, and has no lab check."], "members": [{"member": "CaCd (Pm-3m)", "r²SCAN": 1.7, "PBEsol": 1.7, "LAK": 1.8, "HSE06": 1.8, "r²SCAN with spin–orbit coupling": 1.5}, {"member": "ScCd (Pm-3m)", "r²SCAN": 0.93, "PBEsol": 1.1, "LAK": 0.84, "HSE06": 0.83, "r²SCAN with spin–orbit coupling": 0.87}, {"member": "SrCd (Pm-3m)", "r²SCAN": 1.5, "PBEsol": 1.5, "LAK": 1.5, "HSE06": 1.5, "r²SCAN with spin–orbit coupling": 1.3}, {"member": "YCd (Pm-3m)", "r²SCAN": 1.5, "PBEsol": 1.6, "LAK": 1.3, "HSE06": 1.3, "r²SCAN with spin–orbit coupling": 1.2}, {"member": "AgCd (Pm-3m)", "note": "Its lattice has imaginary harmonic phonons at 295 K in r²SCAN, PBEsol and RPBE, of up to 2.2i meV. Whether the real crystal keeps this structure wasn't calculated.", "r²SCAN": 0.75, "PBEsol": 0.76, "LAK": 0.72, "HSE06": 0.71, "r²SCAN with spin–orbit coupling": 0.76}, {"member": "BaCd (Pm-3m)", "note": "In HSE06 the program warned of a possible lower state, with a gap or unpaired spins, though true metals can get that warning too. None was searched for.", "r²SCAN": 0.39, "PBEsol": 0.41, "LAK": 0.4, "HSE06": 0.42, "r²SCAN with spin–orbit coupling": 0.39}, {"member": "LuCd (Pm-3m)", "r²SCAN": 1.4, "PBEsol": 1.6, "LAK": 1.2, "HSE06": 1.3, "r²SCAN with spin–orbit coupling": 1.0}, {"member": "AuCd (Pm-3m)", "note": "Its lattice has imaginary harmonic phonons at 295 K in r²SCAN, PBEsol and RPBE, of up to 3.2i meV. Whether the real crystal keeps this structure wasn't calculated.", "r²SCAN": 0.44, "PBEsol": 0.43, "LAK": 0.45, "HSE06": 0.42, "r²SCAN with spin–orbit coupling": 0.4}], "agreement": {"margin": 0.01, "all methods": {"on_each_member's_sign": {"agree": 8, "disagree": 0}, "on_each_pair's_order": {"agree": 24, "disagree": 2, "too_close_to_tell": 2}}, "PBEsol against r²SCAN": {"on_each_member's_sign": {"agree": 8, "disagree": 0}, "on_each_pair's_order": {"agree": 25, "disagree": 1, "too_close_to_tell": 2}, "mean_difference": 0.0613, "mean_absolute_difference_as_percent_of_the_mean_size": 5.9, "mean_absolute_difference_in_changes_between_members_as_percent_of_their_mean_size": 15.3}, "LAK against r²SCAN": {"on_each_member's_sign": {"agree": 8, "disagree": 0}, "on_each_pair's_order": {"agree": 27, "disagree": 0, "too_close_to_tell": 1}, "mean_difference": -0.05, "mean_absolute_difference_as_percent_of_the_mean_size": 7.4, "mean_absolute_difference_in_changes_between_members_as_percent_of_their_mean_size": 20.2}, "HSE06 against r²SCAN": {"on_each_member's_sign": {"agree": 8, "disagree": 0}, "on_each_pair's_order": {"agree": 25, "disagree": 0, "too_close_to_tell": 3}, "mean_difference": -0.0412, "mean_absolute_difference_as_percent_of_the_mean_size": 6.9, "mean_absolute_difference_in_changes_between_members_as_percent_of_their_mean_size": 17.9}, "r²SCAN with spin–orbit coupling against r²SCAN": {"on_each_member's_sign": {"agree": 8, "disagree": 0}, "on_each_pair's_order": {"agree": 26, "disagree": 0, "too_close_to_tell": 2}, "mean_difference": -0.149, "mean_absolute_difference_as_percent_of_the_mean_size": 14.1, "mean_absolute_difference_in_changes_between_members_as_percent_of_their_mean_size": 29.0}}}]}